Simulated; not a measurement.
{"series": "Capture at the levels of Bi_Zn in zinc-blende ZnTe", "what_changes": "the charge", "about": "These values are gathered from the members' own records, and the series may have further members that aren't given here. A pair of members is compared in the methods that have both. The methods disagree on it if two put it in opposite orders, each by more than any stated margin, and it's otherwise too close to tell if one is within that margin. Signs are counted likewise. A percentage is null where the mean size is within the margin. Agreement between methods doesn't show that they're right.", "quantities": [{"quantity": "the level above the valence band, in eV", "methods_and_checks": ["DFT, in supercells of 120 to 224 sites, with the screened hybrid HSE06, r²SCAN with 1/ε∞ of exact exchange (DD-r²SCAN), the middle-range hybrid HISS and plain r²SCAN. Each has its own band edges and its own curves, along the line between the two charges' minima. A small v is a vacancy. HSE06's levels passed their lab check, missing 55 measured ones, mostly in Si, Ge and GaN, by 0.13 eV on average (10% of the gap), while HISS's and r²SCAN's failed it. HSE06's differences within a host missed by 0.14 eV, nearly their own mean size, its only three in oxides were about 0.4 eV too shallow, and no gate oxide or silicon nitride was checked."], "members": [{"member": "(+1/0)", "note": "Its own record has further notes.", "HSE06": 1.54, "DD-r²SCAN": 1.57, "HISS": 1.68, "r²SCAN": 1.26}, {"member": "(0/-1)", "note": "Its own record has further notes.", "HSE06": 1.78, "DD-r²SCAN": 1.89, "HISS": 1.97, "r²SCAN": 1.5}], "agreement": {"margin": 0.03, "all methods": {"on_each_member's_sign": {"agree": 2, "disagree": 0}, "on_each_pair's_order": {"disagree": 0}}, "DD-r²SCAN against HSE06": {"on_each_member's_sign": {"agree": 2, "disagree": 0}, "on_each_pair's_order": {"disagree": 0}, "mean_difference": 0.07, "mean_absolute_difference_as_percent_of_the_mean_size": 4.2, "mean_absolute_difference_in_changes_between_members_as_percent_of_their_mean_size": 33.3}, "HISS against HSE06": {"on_each_member's_sign": {"agree": 2, "disagree": 0}, "on_each_pair's_order": {"disagree": 0}, "mean_difference": 0.165, "mean_absolute_difference_as_percent_of_the_mean_size": 9.9, "mean_absolute_difference_in_changes_between_members_as_percent_of_their_mean_size": 20.8}, "r²SCAN against HSE06": {"on_each_member's_sign": {"agree": 2, "disagree": 0}, "on_each_pair's_order": {"disagree": 0}, "mean_difference": -0.28, "mean_absolute_difference_as_percent_of_the_mean_size": 16.9, "mean_absolute_difference_in_changes_between_members_as_percent_of_their_mean_size": 0.0}}}, {"quantity": "the mean of the two charges' relaxation energies, in eV", "methods_and_checks": ["DFT, in supercells of 120 to 224 sites, with the screened hybrid HSE06, r²SCAN with 1/ε∞ of exact exchange (DD-r²SCAN), the middle-range hybrid HISS and plain r²SCAN. Each has its own band edges and its own curves, along the line between the two charges' minima. A small v is a vacancy. These missed their lab check: 20 in HSE06, mostly in GaN, were too large by 0.17 eV on average (53% of their mean), as an offset and not a factor, though changes within a host were good to 28%."], "members": [{"member": "(+1/0)", "note": "Its own record has further notes.", "HSE06": 0.7, "DD-r²SCAN": 0.73, "HISS": 0.74, "r²SCAN": 0.66}, {"member": "(0/-1)", "note": "Its own record has further notes.", "HSE06": 0.63, "DD-r²SCAN": 0.67, "HISS": 0.68, "r²SCAN": 0.63}], "agreement": {"margin": 0.03, "all methods": {"on_each_member's_sign": {"agree": 2, "disagree": 0}, "on_each_pair's_order": {"agree": 0, "disagree": 0}}, "DD-r²SCAN against HSE06": {"on_each_member's_sign": {"agree": 2, "disagree": 0}, "on_each_pair's_order": {"disagree": 0}, "mean_difference": 0.035, "mean_absolute_difference_as_percent_of_the_mean_size": 5.3, "mean_absolute_difference_in_changes_between_members_as_percent_of_their_mean_size": 14.3}, "HISS against HSE06": {"on_each_member's_sign": {"agree": 2, "disagree": 0}, "on_each_pair's_order": {"disagree": 0}, "mean_difference": 0.045, "mean_absolute_difference_as_percent_of_the_mean_size": 6.8, "mean_absolute_difference_in_changes_between_members_as_percent_of_their_mean_size": 14.3}, "r²SCAN against HSE06": {"on_each_member's_sign": {"agree": 2, "disagree": 0}, "on_each_pair's_order": {"agree": 0, "disagree": 0}, "mean_difference": -0.02, "mean_absolute_difference_as_percent_of_the_mean_size": 3.0, "mean_absolute_difference_in_changes_between_members_as_percent_of_their_mean_size": 57.1}}}, {"quantity": "the classical barrier to capturing an electron, in eV, where the level is in the gap and the curves give one under 2.5", "methods_and_checks": ["DFT, in supercells of 120 to 224 sites, with the screened hybrid HSE06, r²SCAN with 1/ε∞ of exact exchange (DD-r²SCAN), the middle-range hybrid HISS and plain r²SCAN. Each has its own band edges and its own curves, along the line between the two charges' minima. A small v is a vacancy. These missed their lab check: half of 16 in HSE06 were 0.12 to 2.3 eV where the measured activation energy is under 0.09, so a high one doesn't show that the real capture is slow."], "members": [{"member": "(+1/0)", "note": "Its own record has further notes. DD-r²SCAN's and HISS's rest on an extended curve.", "HSE06": 0.0, "DD-r²SCAN": 0.01, "HISS": 0.02, "r²SCAN": 0.01}, {"member": "(0/-1)", "note": "Its own record has further notes.", "HSE06": 0.0, "DD-r²SCAN": 0.07}]}]}